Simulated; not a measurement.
{"formula": "RbSrPS4", "space_group": "P2_1/m", "property": "Bader charges", "method": {"name": "r²SCAN+rVV10, with Bader's analysis of the density", "program": "our DFT code", "known_error": "In our tests on over 100 crystals, our DFT code's and VASP's mean charges of an element differed by 0.01 e in the median, and by about 0.3 e at most, in perchlorates, where our DFT code's match a calculation with all the electrons."}, "notes": ["A Bader charge is not an oxidation state: in a salt it's usually smaller, and in an alloy it also counts how the atoms share the space.", "Our own script averages the atoms' charges, and gives any maximum of the density on a bond between two like atoms of a non-metal or metalloid to those atoms.", "The remaining notes are on the crystal's structure and ground state.", "The gap in r²SCAN+rVV10 is typically 20 to 30% too narrow, by our tests."], "values": {"mean_charges_e": {"Rb": 0.84, "Sr": 1.56, "P": 1.61, "S": -1.0}, "mean_basin_volumes_Å3": {"Rb": 28.2, "Sr": 18.7, "P": 9.9, "S": 32.2}}, "structure": {"cell": {"a": 6.492, "b": 6.689, "c": 9.025, "beta": 108.52}, "sites": [["Rb", "2e", 0.1984, 0.25, 0.4222], ["Sr", "2e", 0.2755, 0.25, 0.9597], ["P", "2e", 0.6905, 0.25, 0.8031], ["S", "2e", 0.8565, 0.25, 0.0392], ["S", "2e", 0.8927, 0.25, 0.6713], ["S", "4f", 0.5072, 0.5045, 0.2428]], "relaxed_in": "r²SCAN+rVV10", "starting_structure": "a calculated one from the Alexandria database"}, "ground_state": {"method": "r²SCAN+rVV10", "program": "our DFT code", "energy_above_hull_meV_per_atom": 0, "magnetic_order": "none"}, "run_times": {"this_property": ["Our DFT code, r²SCAN+rVV10 single point with Bader charges (14 atoms, 96 k-points): 12 s on 16 vCPUs (Intel Xeon)."]}}